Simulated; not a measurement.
{"formula": "Ba3MgNb2O9", "space_group": "P-3m1", "property": "relaxed structure and ground state", "method": {"name": "r²SCANh", "program": "dft", "in_general": "The crystal is relaxed with density functional theory in a plane-wave PAW code, using r²SCANh, a hybrid of r²SCAN with a tenth of exact exchange, with spin. DFT starts from a learned potential's guess (PET-MAD or PET-OMat) where that lies near the starting structure, and from the starting structure too where the guess goes far. A few collinear magnetic orders are tried wherever a moment survives, and the relaxation keeps the starting symmetry unless such an order lowers it. All this is at 0 K, for perfectly ordered crystals, without zero-point energy, spin–orbit coupling, a Hubbard U or long-range dispersion forces. Here r²SCAN relaxes each crystal first and searches its magnetic orders. r²SCANh then relaxes it again on a coarser k-mesh, and its energy is corrected to the usual mesh by the change that r²SCAN shows between the two. That leaves an error of about 2 meV per atom in an insulator, and up to 20 in a metal. Where both functionals give a crystal no moments and a gap of over 0.15 eV, and r²SCAN shows that the coarser mesh displaces its structure, that is corrected in the same way."}, "values": {"volume_Å3_per_atom": 13.63, "density_g_per_cm3": 6.22, "formation_energy_eV_per_atom": -3.228, "band_gap_eV": 4.15, "least_direct_gap_eV": 4.35, "magnetic_order": "none"}, "structure": {"cell": {"a": 5.772, "c": 7.084}, "sites": [["Ba", "1a", 0, 0, 0], ["Ba", "2d", "1/3", "2/3", 0.3332], ["Mg", "1b", 0, 0, 0.5], ["Nb", "2d", "1/3", "2/3", 0.8212], ["O", "3e", 0.5, 0, 0], ["O", "6i", 0.1721, 0.8279, 0.6748]], "relaxed_in": "r²SCANh", "starting_structure": "a measured one from the Crystallography Open Database", "before_relaxation": {"space_group": "P-3m1", "cell": {"a": 5.775, "c": 7.088}, "sites": [["Ba", "1a", 0, 0, 0], ["Ba", "2d", "1/3", "2/3", 0.3319], ["Mg", "1b", 0, 0, 0.5], ["Nb", "2d", "1/3", "2/3", 0.8208], ["O", "3e", 0.5, 0, 0], ["O", "6i", 0.1706, 0.8294, 0.6743]]}}, "measured": ["Measured at an unlisted temperature: a = 5.775 Å and c = 7.088 Å (Lufaso, Chemistry of Materials, 2004; COD 4000398). The relaxed volume is 0.2% smaller. In the measured cell, the relaxed fractional coordinates put every atom within 0.02 Å of its measured place."], "notes_on_the_results": {"notes": ["Relaxed Ba₃MgNb₂O₉: space group P-3m1, 15 atoms in the primitive cell, 13.63 Å³ per atom, 6.22 g/cm³", "Neighbours: Ba1 has 12 O (6 at 2.88 and 6 at 2.89 Å) [BaO₁₂ cuboctahedron]. Ba2 has 12 O (9 at 2.89 and 3 at 2.91 Å) [BaO₁₂ cuboctahedron]. Mg has 6 O at 2.12 Å [MgO₆ octahedron]. Nb has 6 O (3 at 1.92 and 3 at 2.09 Å) [NbO₆ octahedron, angles 87 to 93°]. O1 has 2 Nb at 2.09 Å (180° apart) and 4 Ba at 2.89 Å. O2 has 1 Nb at 1.92 Å, 1 Mg at 2.12 Å and 4 Ba (1 at 2.88, 2 at 2.89 and 1 at 2.91 Å). The shortest Ba–Nb distance is 3.46 Å and Ba–Mg 3.54 Å.", "Formation energy: −3.228 eV per atom, from bcc Ba (space group Im-3m), hcp Mg (space group P6_3/mmc), bcc Nb (space group Im-3m) and O₂ molecules.", "Magnetism: no moments.", "r²SCAN had relaxed the crystal to 13.72 Å³ per atom.", "Band gap (r²SCANh): 4.15 eV, indirect, from A to Γ. The least direct gap is 4.35 eV, at a point near k = (0, 0, 0.1). On this structure r²SCAN's gap is 3.34 eV, and its least direct gap is 3.54 eV. Here k is in the reciprocal axes of the conventional cell."]}, "run_times": {"this_calculation": ["r²SCAN single point, 4 runs (15 atoms): from 5 s (18 k-points) to 13 s (243 k-points) on 4 vCPUs (Intel Xeon), summing to 41 s.", "r²SCAN relaxation (15 atoms, 4×4×4 k-mesh, 5 steps): 13 s on 4 vCPUs (Intel Xeon).", "r²SCANh relaxation (15 atoms, 18 k-points, 6 steps): 16 s on 16 vCPUs (AMD EPYC).", "r²SCAN single point with band energies, 3 runs (15 atoms, 4×4×4 k-mesh): from 8 s (bands at 7 k-points) to 12 s (bands at 39 k-points) on 4 vCPUs (Intel Xeon), summing to 30 s.", "r²SCANh single point with band energies (15 atoms, 36 k-points, bands at 2 k-points): 21 s on 16 vCPUs (Intel Xeon).", "Together these used 15 vCPU-minutes."]}}